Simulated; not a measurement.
{"formula": "RhPt9Al2", "space_group": "P4/mmm", "property": "relaxed structure and formation energy", "method": {"name": "r²SCAN", "program": "our DFT code", "known_error": "On alloys and other crystals with few anions or none in our tests, it missed measured formation enthalpies by 0.05 eV per atom and volumes by 1.5% on average. Its competing phases and elements may have used any of our builds. Put on one zero, their energies agreed within 0.13 meV per atom in nine of ten, but about one magnetic run in fifty ended in another state."}, "notes": ["A learned potential took the relaxation's first steps, and DFT finished it. No distortion of lower symmetry was looked for, except any that an order of spins or orbitals brings, so the crystal may be unstable against one.", "The values with spin–orbit coupling rest on a further run, with no atom moved and the spins started along c. All the others leave it out. In our tests on six compounds, our DFT code and VASP differed by 0.01 eV per atom on average in the coupling's effect on the formation energy.", "The hull is built from a list of measured and predicted phases of these elements, in the same method. Most of those were relaxed by a learned potential and then loosely by DFT, which in a few left the potential's cell as it was.", "In our tests the cohesive energies of 22 transition metals missed by 0.4 eV per atom on average, and a compound carries its elements' errors in proportion.", "The states at the Fermi level are averaged over about 0.1 eV.", "A label such as Pt1 counts that element's sites, in the structure's order.", "The formation energy is relative to fcc Rh, fcc Pt and fcc Al.", "Our list of phases has no other structure of this formula, so none was compared.", "The magnetic orders were compared without spin–orbit coupling, which is strong on Rh, and can change which is lowest.", "r²SCAN can give a metal moments that are too large, or that the real one lacks, and can choose the wrong order."], "caution": "Some of these results are doubtful; see the notes after them.", "values": {"formation_energy_eV_per_atom": -0.469, "energy_above_hull_meV_per_atom": 31, "cohesive_energy_eV_per_atom": 5.78, "band_gap_eV": 0.0, "states_at_fermi_level_per_eV_per_atom": 0.94, "unenhanced_sommerfeld_coefficient_mJ_per_K2_per_mol_of_atoms": 2.21, "density_g_per_cm3": 17.83, "volume_Å3_per_atom": 14.84, "magnetic_order": "ferromagnetic", "kind_of_order_is_decided_in_this_method": false, "net_moment_μB_per_formula_unit": 2.33, "formation_energy_with_spin_orbit_eV_per_atom": -0.451, "band_gap_with_spin_orbit_eV": 0.0, "states_at_fermi_level_with_spin_orbit_per_eV_per_atom": 0.97, "dimensions_of_bonding": 3, "is_polar": false, "nearest_neighbours_Å": {"Pt–Al": 2.74, "Pt–Pt": 2.75, "Rh–Pt": 2.76}, "neighbours": {"Rh": "12 Pt (4 at 2.76 and 8 at 2.78 Å) [cuboctahedron]", "Pt1": "4 Rh at 2.76 Å and 8 Pt at 2.78 Å [cuboctahedron]", "Pt2": "8 Pt (4 at 2.75 and 4 at 2.76 Å) and 4 Al at 2.75 Å [cuboctahedron]", "Pt3": "8 Pt at 2.75 Å and 4 Al at 2.76 Å [cuboctahedron]", "Pt4": "2 Al at 2.74 Å, 8 Pt (2 at 2.75, 4 at 2.76 and 2 at 2.78 Å) and 2 Rh at 2.78 Å [cuboctahedron]", "Al": "12 Pt (4 at 2.74, 4 at 2.75 and 4 at 2.76 Å) [cuboctahedron]"}, "shortest_distances_of_other_pairs_Å": {"Al–Al": 3.89, "Rh–Al": 3.9, "Rh–Rh": 3.91}, "lowest_mixture_of_other_formulas": [{"formula": "Pt3Al", "space_group": "P4/mbm", "share_of_atoms": 0.6, "formation_energy_eV_per_atom": -0.736, "structure_is_from": "the Materials Project"}, {"formula": "RhPt2", "space_group": "Immm", "share_of_atoms": 0.25, "formation_energy_eV_per_atom": -0.028, "structure_is_from": "Alexandria"}, {"formula": "Pt8Al", "space_group": "I4/mmm", "share_of_atoms": 0.15, "formation_energy_eV_per_atom": -0.34, "structure_is_from": "OQMD"}], "energy_above_that_mixture_meV_per_atom": 31}, "structure": {"cell": {"a": 3.905, "c": 11.678}, "sites": [["Rh", "1a", 0, 0, 0], ["Pt", "1c", 0.5, 0.5, 0], ["Pt", "2e", 0, 0.5, 0.5], ["Pt", "2h", 0.5, 0.5, 0.3348], ["Pt", "4i", 0, 0.5, 0.1695], ["Al", "2g", 0, 0, 0.3336]], "relaxed_in": "r²SCAN", "before_relaxation": {"source": "a calculated one from the Alexandria database", "space_group": "P4/mmm", "cell": {"a": 3.927, "c": 11.802}, "sites": [["Rh", "1a", 0, 0, 0], ["Pt", "1c", 0.5, 0.5, 0], ["Pt", "2e", 0, 0.5, 0.5], ["Pt", "2h", 0.5, 0.5, 0.3354], ["Pt", "4i", 0, 0.5, 0.1706], ["Al", "2g", 0, 0, 0.3331]]}}, "notes_on_the_results": {"notes": ["The magnetic order is undecided, since the lowest states are too close to rank with confidence."]}, "run_times": {"relaxation_and_ground_state": ["The learned potential PET-MAD, first guess at the structure, which DFT may not use (12 atoms): 19 s on 4 vCPUs (AMD EPYC).", "Our DFT code, r²SCAN single point, 6 runs (12 atoms): from 8 s (243 k-points, light settings) to 19 s (256 k-points, spin-polarised, light settings) on 4 vCPUs (AMD EPYC), summing to 89 s.", "Our DFT code, r²SCAN single point, 8 runs (spin-polarised): from 13 s (24 atoms, 100 k-points, light settings) to 56 s (48 atoms, 64 k-points, light settings) on 16 vCPUs (AMD EPYC), summing to 2.9 min.", "Our DFT code, r²SCAN relaxation, 5 runs (spin-polarised): from 14 s (24 atoms, 100 k-points, 4 steps) to 35 s (24 atoms, 243 k-points, 4 steps) on 16 vCPUs (AMD EPYC), summing to 1.9 min.", "Our DFT code, r²SCAN single point with band energies (12 atoms, 486 k-points, bands at 126 k-points, spin-polarised): 20 s on 16 vCPUs (AMD EPYC).", "Our DFT code, r²SCAN single point with density of states (12 atoms, 128 k-points, 1,024-point k-mesh for the density of states, spin-polarised): 16 s on 16 vCPUs (AMD EPYC).", "Our DFT code, r²SCAN+SOC single point with density of states (12 atoms, 128 k-points, 1,024-point k-mesh for the density of states): 39 s on 16 vCPUs (AMD EPYC).", "Together these used 1.7 vCPU-hours."]}}